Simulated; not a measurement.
{"formula": "HfTaCo2H6", "space_group": "Amm2", "property": "orbital make-up of the electronic states", "method": {"name": "r²SCAN, with Löwdin's projections of the states", "program": "our DFT code", "known_error": "In our tests on 61 crystals, our DFT code and VASP agreed within 0.05 eV on a centre and 1 point on a share nine times in ten, but another choice of orbitals often changes a share by 10 to 60% of itself, and typically moves a centre by 0.1 eV, or by 0.3 for an early metal's d and 0.7 for a metal's p."}, "notes": ["Our DFT code projects the states on free atoms' orbitals, made orthogonal by Löwdin's method, and our own script averages over energy, so counts and shares are approximate.", "A shell's centre is the mean energy of the middle 80% of its filled states, over all its element's atoms, and its marks are the means around their 10% and 90% points. Its count includes its share of the bonds, so a formally empty shell has one too.", "Energies are from the Fermi level, and states are counted down to −12 eV, or −17 for Hf 5d and Ta 5d. A shell may have gaps between its marks, so its centre is a mean and needn't be a level. Weight in a distant band can pull a mark far out, and the centre too.", "Densities of states are of both spins, and are converged to about 5%, except beside narrow peaks and in dips. Those at the Fermi level are averaged over about 0.1 eV, so beside a steep edge they take in its tail.", "The rest of the states lies in shells that aren't named, such as most elements' outer s, or in no orbital, as between the atoms. Most metals' empty p shells aren't projected on, so their neighbours' counts and shares take in part of that weight.", "These states are calculated without spin–orbit coupling, which would split Hf 5d and Ta 5d.", "The remaining notes are on the crystal's structure and ground state.", "r²SCAN can give a metal moments that are too large, or that the real one lacks, and can choose the wrong order.", "r²SCAN puts the magnetic metals Cr, Fe and Co too low in energy beside many of their compounds, so this crystal's energy above the hull may be too high."], "caution": "The crystal's structure or ground state is in some doubt; see the notes after the results.", "values": {"filled_shells": {"Hf 5d": {"electrons_per_atom": 3.2, "centre_eV": -4.31, "lower_mark_eV": -8.4, "upper_mark_eV": -0.9}, "Ta 5d": {"electrons_per_atom": 4.1, "centre_eV": -4.01, "lower_mark_eV": -8.2, "upper_mark_eV": -0.5}, "Co 3d": {"electrons_per_atom": 7.9, "centre_eV": -2.47, "lower_mark_eV": -4.9, "upper_mark_eV": -1.0}, "H 1s": {"electrons_per_atom": 1.1, "centre_eV": -7.55, "lower_mark_eV": -10.1, "upper_mark_eV": -3.9}}, "states_at_the_fermi_level_per_eV_per_atom": 0.23, "mean_states_per_eV_per_atom_in_ranges_from_the_fermi_level": {"−1.5 to 0 eV": 0.33, "−0.3 to 0 eV": 0.21, "0 to 0.3 eV": 0.25, "0 to 1.5 eV": 0.33}, "shares_at_the_fermi_level_percent": {"Co 3d": 45, "Ta 5d": 31, "Hf 5d": 16, "H 1s": 3, "the rest": 5}, "states_at_the_fermi_level_per_eV_per_atom_of_its_element": {"Hf 5d": 0.38, "Ta 5d": 0.72, "Co 3d": 0.53, "H 1s": 0.012}}, "structure": {"cell": {"a": 4.261, "b": 3.41, "c": 10.08}, "sites": [["Hf", "2a", 0, 0, 0], ["Ta", "2b", 0.5, 0, 0.2677], ["Co", "2a", 0, 0, 0.7073], ["Co", "2b", 0.5, 0, 0.5609], ["H", "2a", 0, 0, 0.2135], ["H", "2b", 0.5, 0, 0.0624], ["H", "4c", 0.2533, 0, 0.437], ["H", "4c", 0.2675, 0, 0.8196]], "relaxed_in": "r²SCAN", "starting_structure": "a calculated one, made by putting other elements into a structure from the Materials Project or the Crystallography Open Database and relaxing it with the learned potential PET-OMat"}, "ground_state": {"method": "r²SCAN", "program": "our DFT code", "energy_above_hull_meV_per_atom": 14, "magnetic_order": "antiferromagnetic"}, "notes_on_the_results": {"notes": ["Within 1.5 eV of the Fermi level the density of states, per eV and atom and averaged over about 0.1 eV, is highest (0.59) at the lower end of that range. Within 1.5 eV of the Fermi level it is lowest (0.20) at −0.65 eV.", "The remaining notes are on the crystal's structure and ground state.", "In its magnetic order, a distortion strains the crystal by up to 0.2% and shifts atoms by up to 0.04 Å, which is averaged out in the structure that is given."]}, "run_times": {"this_property": ["Our DFT code, r²SCAN single point with density of states (20 atoms, 336 k-points, 2,080-point k-mesh for the density of states, spin-polarised): 2.2 min on 16 vCPUs (Intel Xeon)."]}}